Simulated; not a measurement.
{"formula": "BaIrSnGe2", "space_group": "I4mm", "property": "Bader charges", "method": {"name": "r²SCAN, with Bader's analysis of the density", "program": "our DFT code", "known_error": "In our tests on over 100 crystals, our DFT code's and VASP's mean charges of an element differed by 0.01 e in the median, and by about 0.3 e at most, in perchlorates, where our DFT code's match a calculation with all the electrons."}, "notes": ["A Bader charge is not an oxidation state: in a salt it's usually smaller, and in an alloy it also counts how the atoms share the space.", "Our own script averages the atoms' charges, and gives any maximum of the density on a bond between two like atoms of a non-metal or metalloid to those atoms.", "Electrons between the atoms, as in an electride, count as an atom's unless the density has a maximum there.", "The values leave out spin–orbit coupling."], "values": {"mean_charges_e": {"Ba": 1.24, "Ir": -1.09, "Sn": 0.02, "Ge": -0.08}, "mean_basin_volumes_Å3": {"Ba": 24.9, "Ir": 24.9, "Sn": 24.9, "Ge": 20.2}}, "structure": {"cell": {"a": 4.677, "c": 10.524}, "sites": [["Ba", "2a", 0, 0, 0], ["Ir", "2a", 0, 0, 0.3439], ["Sn", "2a", 0, 0, 0.5943], ["Ge", "4b", 0, 0.5, 0.2561]], "relaxed_in": "r²SCAN", "starting_structure": "a calculated one from the Open Quantum Materials Database"}, "ground_state": {"method": "r²SCAN", "program": "our DFT code", "energy_above_hull_meV_per_atom": 25, "magnetic_order": "none"}, "run_times": {"this_property": ["Our DFT code, r²SCAN single point with Bader charges (5 atoms, 864 k-points): 24 s on 4 vCPUs (AMD EPYC)."]}}